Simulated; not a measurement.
{"formula": "FeCo3Al4", "space_group": "P4/mmm", "property": "magnetocrystalline anisotropy and orbital moments", "method": {"name": "r²SCAN with spin–orbit coupling, in the projected form, by second variation, summed by tetrahedra", "program": "dft", "known_error": "On 20 ferromagnetic metals in our tests, given their measured structures and orders, it had the measured easy direction for 16 and the anisotropy constant within a factor of two for 10, but another order can reverse its sign. r²SCAN has no unique form for spins that can tilt. On 60 random magnets with small cells, in the DFT code but with smearing, older PAW data and coarser k-meshes, the spin–orbit part in its multicollinear form, which we trust less, differed from the projected form's by a median of 21%, and had the other sign for 6. In the projected form, second variation came within 10% of self-consistent runs for 56 of the 58 of those that had both."}, "notes": ["The anisotropy is for 0 K, and includes the dipolar energy. We haven't tested the orbital moments against measurements.", "The remaining notes are on the crystal's structure and ground state.", "r²SCAN puts the magnetic metals Cr, Fe and Co too low in energy beside many of their compounds, so one that has been made can seem unstable, most of all where that element is among its competing phases.", "r²SCAN can give a metal moments that are too large, or that the real one lacks, and can choose the wrong order."], "structure": {"cell": {"a": 2.796, "c": 11.934}, "sites": [["Fe", "1a", 0, 0, 0], ["Co", "1b", 0, 0, 0.5], ["Co", "2g", 0, 0, 0.2575], ["Al", "2h", 0.5, 0.5, 0.1355], ["Al", "2h", 0.5, 0.5, 0.3783]], "relaxed_in": "r²SCAN", "starting_structure": "a calculated one from the Alexandria database"}, "values": {"anisotropy_constant_MJ_per_m3": -0.078, "anisotropy_energy_meV_per_magnetic_atom": -0.011, "easy_plane_at_right_angles_to": "c", "direction_is_clear_of_the_k_point_error": true, "orbital_moments_μB": {"spins along c": {"Fe": 0.042, "Co1": 0.022, "Co2": 0.023}, "spins along a": {"Fe": 0.046, "Co1": 0.028, "Co2": 0.029}}}, "ground_state": {"method": "r²SCAN", "program": "dft", "energy_above_hull_meV_per_atom": 9, "magnetic_order": "antiferromagnetic"}, "notes_on_the_results": {"notes": ["In the calculated order, spins are opposed in all of the Co1–Co1 pairs at 2.80 Å and in all of the Co2–Co2 pairs at 2.80 Å. An element's sites are numbered as they come in the structure. The real crystal's pattern can be another.", "Spin–orbit coupling is added to the collinear state by second variation. In r²SCAN the spin moments within atomic spheres are Fe ±2.07, Co1 ±0.66, Co2 ±0.68 μB. The magnetic atoms are taken to be those of Fe, Co1 and Co2.", "The spins lie in the plane at right angles to c. Along c they cost 0.0114 meV per magnetic atom more, so K = −0.078 MJ/m³, to within about 0.011 from the k-points and how they are summed.", "In meV per magnetic atom, the energy along a less that along c is made of −0.0189 from spin–orbit coupling in second variation with smearing, −0.0009 from removing the smearing and +0.0084 from the dipolar fields between the atoms (without a sample's shape). Half the change in each element's spin–orbit energy is Fe −0.0341, Co +0.0175, Al −0.0022. That splits what two elements cause together equally between them, and would add up to the first part if second order were exact.", "Orbital moments are means over a site's atoms, projected on orthogonalised (Löwdin) atomic orbitals, in second variation, and positive where parallel to the atom's spin.", "The dipolar part is summed over the spin density of the run without spin–orbit coupling. It leaves out each atom's field on itself, taking an atom to be all the points that lie nearest to it. With touching spheres as the atoms, it would be +0.0072 meV per magnetic atom, in place of +0.0084.", "In its projected form, r²SCAN sees the spin density only along the direction that is being tested, so a tilt of the spins away from that direction has no exchange field.", "The finest k-mesh has 1,600 points. The directions' energies are summed on it by tetrahedra, which have no smearing but converge more slowly with the k-mesh. The density, the spin and orbital moments and the elements' shares have a Gaussian smearing of 0.1 eV. The PAW data and the cutoff, of 561 eV, are the defaults of the DFT code."]}, "run_times": {"this_property": ["r²SCAN single point (16 atoms, 200 k-points, spin-polarised): 33 s on 4 vCPUs (Intel Xeon).", "NumPy and SciPy, dipolar sum over the spin density: 10 s on 4 vCPUs (Intel Xeon).", "r²SCAN single point with force-theorem magnetic anisotropy, continued from the converged state (16 atoms, 200 k-points, 1,600-point k-mesh for the non-self-consistent bands, spin-polarised): 7.5 min on 4 vCPUs (Intel Xeon).", "Together these used 33 vCPU-minutes."]}}